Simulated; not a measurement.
{"formula": "Cr12P7", "space_group": "P-6", "property": "magnetic moments under pressure", "method": {"name": "r²SCAN, from cells of slightly less and more volume with the shape and atoms relaxed, at 0 K", "program": "dft", "known_error": "In our tests of r²SCAN on three strongly magnetic metals, the net moment's fall with pressure was within 12% of the measured one in two of them, but three times too small in YFe₂, and in 29 crystals whose d ln m/d ln V was 1 or more, another meta-GGA found no magnetic order in half, and typically differed by a factor of two in the rest."}, "notes": ["r²SCAN can give V, Cr or Mn moments that are too large, or that the real metal lacks, and may then make it far too soft. In one test, on ten metals in which a third or more of the atoms were of those elements and had at least 1 μB, three bulk moduli were 24 to 43% below the measured ones, and the rest within 18%.", "The remaining notes are on the crystal's structure and ground state.", "r²SCAN puts the magnetic metals Cr, Fe and Co too low in energy beside many of their compounds, so one that has been made can seem unstable, most of all where that element is among its competing phases.", "A non-collinear magnetic order, of which none was calculated, may be lower.", "r²SCAN can give a metal moments that are too large, or that the real one lacks, and can choose the wrong order.", "r²SCAN's large moments on Cr made several metals' volumes over 5% too large in our tests."], "caution": "The crystal's structure or ground state is in some doubt; see the notes after the results.", "structure": {"cell": {"a": 8.963, "c": 3.476}, "sites": [["Cr", "3j", 0.017, 0.2695, 0], ["Cr", "3j", 0.1382, 0.628, 0], ["Cr", "3k", 0.2081, 0.1983, 0.5], ["Cr", "3k", 0.5196, 0.1419, 0.5], ["P", "1a", 0, 0, 0], ["P", "3j", 0.4381, 0.2821, 0], ["P", "3k", 0.1629, 0.4531, 0.5]], "relaxed_in": "r²SCAN", "starting_structure": "a calculated one from the Materials Project"}, "values": {"log_moment_slope_with_log_volume": 2.13, "hydrostatic_bulk_modulus_GPa": 99.1}, "ground_state": {"method": "r²SCAN", "program": "dft", "energy_above_hull_meV_per_atom": 31, "magnetic_order": "ferrimagnetic", "kind_of_order_is_decided_in_this_method": false}, "notes_on_the_results": {"notes": ["With 2% less and more volume (steps of 0.02 in ln V), and the shape and atoms relaxed, in the same magnetic order, the pressure changes by +2.11 and −1.85 GPa, which is a bulk modulus of 99.1 GPa. Each 1% of volume changes a by 0.38% and c by 0.24%.", "The integral of the spin density's size, which is 1.61 μB per atom, changes by −4.30% when squeezed and by +4.24% when stretched, so d ln m/d ln V is 2.13. The net moment changes by −0.062 and +0.071 μB per formula unit.", "The remaining notes are on the crystal's structure and ground state.", "The magnetic order is undecided, since the lowest states are too close to rank with confidence.", "In its magnetic order, a distortion strains the crystal by up to 0.2% and shifts atoms by up to 0.08 Å, which is averaged out in the structure that is given."]}, "run_times": {"this_property": ["r²SCAN relaxation in a fixed cell, 7 runs (19 atoms, 384 k-points, spin-polarised): from 2.4 min (2 steps) to 6.4 min (6 steps) on 16 vCPUs (AMD EPYC), summing to 29 min."]}}